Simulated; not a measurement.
{"formula": "Rb3CrNp3Se8", "space_group": "R-3m", "property": "plasma frequency and Fermi velocity", "method": {"name": "r²SCAN+rVV10", "program": "The DFT code and BoltzTraP2 26.3.1", "known_error": "In our tests on 28 metals, its plasma frequencies missed the measured ones by 13% in the median and were mostly too high, most of all in the magnets Fe and FeSn, at 1.7 and 2.6 times the measured."}, "notes": ["BoltzTraP2 interpolated the bands from 146 irreducible k-points. The sums over the Fermi surface are at 300 K, without spin–orbit coupling. The plasma frequency is Drude's, unscreened. All electrons are taken to have one mean free path λ, which isn't calculated. Correlations that make electrons heavier are left out.", "In reality an actinide's 5f bands are much changed by spin–orbit coupling and by correlation, which are left out, so these figures are only a rough guide wherever those bands reach the Fermi level.", "These are the figures of the magnetic order that is given, and can change much with that order.", "The remaining notes are on the crystal's structure and ground state.", "A partly filled 5f shell has several states in r²SCAN, and a calculation can end in one that is up to 0.1 eV per atom above the lowest, with another gap and another ranking of the magnetic orders.", "The ground state's moments on neptunium are the spins alone, without the orbital moments that spin–orbit coupling brings. The real moments on neptunium, and their order, may be quite different, or they may vanish.", "r²SCAN puts the filled 5f levels of neptunium too high and the empty ones too low, which can close a gap, and then makes its magnetic order unreliable.", "Without a U, r²SCAN+rVV10 can turn an insulating sulfide or selenide with moments into a metal, as r²SCAN did GaV₄S₈ in our tests, though most such metals had no gap in HSE06 either.", "r²SCAN+rVV10 can give a metal moments that are too large, or that the real one lacks, and can choose the wrong order."], "caution": "Some of these results are doubtful; see the notes after them.", "values": {"plasma_frequency_eV": 0.96, "rms_fermi_velocity_1e5_m_per_s": 2.5, "resistivity_times_mean_free_path_1e-16_ohm_m2": 137, "lowest_plasma_frequency_eV": 0.05, "highest_plasma_frequency_eV": 1.17, "resistivity_times_mean_free_path_along_best_axis_1e-16_ohm_m2": 91.1, "resistivity_times_mean_free_path_along_worst_axis_1e-16_ohm_m2": null, "spin_polarisation_of_current_percent": 100}, "structure": {"cell": {"a": 8.233, "c": 24.276}, "sites": [["Rb", "9d", 0.5, 0, 0.5], ["Cr", "3a", 0, 0, 0], ["Np", "9e", 0.5, 0, 0], ["Se", "6c", 0, 0, 0.2657], ["Se", "18h", 0.1547, 0.8453, 0.0619]], "relaxed_in": "r²SCAN+rVV10", "starting_structure": "a calculated one from the Alexandria database"}, "ground_state": {"method": "r²SCAN+rVV10", "program": "dft", "energy_above_hull_meV_per_atom": 43, "magnetic_order": "ferromagnetic", "kind_of_order_is_decided_in_this_method": false}, "notes_on_the_results": {"notes": ["The plasma frequency is 1.17 eV in the ab plane and 0.05 along c, with a root mean square of 0.96.", "The resistivity times λ is 91.1 × 10⁻¹⁶ Ω m² in the ab plane and 56000 along c, with a harmonic mean of 137. A product of over 999 isn't given as a value, since it is only rough, and the k-mesh's noise can make it far too low.", "The mean plasma frequency is 0.96 eV for the majority spin and 0.00 eV for the minority spin, which add in squares. In these sums the two spins have 0.18 and 0.00 states per eV and atom. With one relaxation time, the current's spin polarisation is 100%, in favour of the majority spin.", "A plasma frequency under 0.2 eV may be mostly the k-mesh's noise.", "The remaining notes are on the crystal's structure and ground state.", "The magnetic order is undecided, since the lowest states are too close to rank with confidence.", "The Cr ions lie on a symmetry axis and, by a rough count from the net moment, may have their d level partly filled, and no run started from a Jahn–Teller distortion that alternates from ion to ion. So r²SCAN+rVV10 could have missed a gap that needs such a distortion, or an order of the orbitals or charges.", "Spin–orbit coupling takes the ground state's density of states at the Fermi level from 0.18 to 0.60 per eV per atom. So large a change may come from a sharp peak, and is then unreliable."]}, "run_times": {"this_property": ["r²SCAN+rVV10 single point with band energies, 5 runs (15 atoms, 200 k-points, spin-polarised): from 74 s (bands at 28 k-points) to 7.0 min (bands at 320 k-points) on 16 vCPUs, summing to 21 min.", "BoltzTraP2, band interpolation and Boltzmann transport, 3 runs (15 atoms, 6 bands): from 2 s (28 irreducible k-points) to 2 s (146 irreducible k-points) on 4 vCPUs, summing to 6 s.", "Together these used 5.6 vCPU-hours."]}}